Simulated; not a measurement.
{"formula": "NbO2", "space_group": "I4_1/a", "property": "the elastic constants, and the bulk, shear and Young's moduli", "method": {"name": "small strains, starting from the crystal as relaxed in RPBE", "program": "our DFT code", "run_in": "RPBE", "as_run": ["Our DFT code strained the relaxed crystal, in RPBE."], "in_general": "The cell is strained slightly along each independent direction, its atoms are relaxed, and the elastic constants are read from the stresses, in the ground state's own method and magnetic order. The moduli are Hill's means for a dense polycrystal at 0 K. They say how a perfect crystal gives at first, and nothing of when it yields or breaks. Our DFT code, VASP or ABINIT gives the forces and stresses, and our own scripts fit the constants to them. Outside our DFT code they also relax the atoms, and they correct VASP's stress for its cutoff."}, "notes": ["Our DFT code strained the relaxed crystal, in RPBE."], "structure": {"origin_choice": 2, "cell": {"a": 13.896, "c": 6.076}, "sites": [["Nb", "16f", 0.1135, 0.1244, 0.4737], ["Nb", "16f", 0.125, 0.3846, 0.2181], ["O", "16f", 0.0135, 0.3741, -0.012], ["O", "16f", 0.0251, 0.3758, 0.5036], ["O", "16f", 0.1249, 0.0225, 0.7487], ["O", "16f", 0.1251, 0.0139, 0.2583]], "relaxed_in": "RPBE", "starting_structure": "a measured one from the Crystallography Open Database"}, "values": {"bulk_modulus_in_GPa": 189, "shear_modulus_in_GPa": 77, "Young's_modulus_in_GPa": 203}, "notes_on_the_results": {"notes": ["Elastic constants in GPa (atoms relaxed under strains of about 1%, x along a and y in the plane of a and b): C₁₁ = 295, C₁₂ = 127, C₁₃ = 137, C₃₃ = 316, C₄₄ = 82.0, C₆₆ = 56.9, C₁₆ = −0.2.", "A polycrystal, by Hill's mean: bulk modulus 189 GPa, shear modulus 76.9 GPa, Young's modulus 203 GPa, Poisson's ratio 0.32."]}, "run_times": {"this_calculation": ["Our DFT code, RPBE relaxation in a fixed cell for the elastic constants, 5 runs (48 atoms, 81 k-points): from 19 s (2 steps) to 5.7 min (8 steps) on 16 vCPUs, summing to 18 min."]}}